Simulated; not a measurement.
{"title": "Diffusion of Be through Pd₂Si, by Pd vacancies", "series": ["Be in silicides, on a metal's site", "Guests in Pd₂Si, on the Pd site"], "method": "Plane-wave PAW DFT in our DFT code, in a neutral periodic cell of the ideal crystal, of fixed size, at 0 K, with no zero-point energy or spin–orbit coupling. The learned potential PET-OMat-S 1.0 proposed starting structures, and gives none of the values. r²SCAN relaxed them with quicker settings: a 2×2×2 k-mesh, a smearing of 0.2 eV, coarser grids, larger cores for a host's late metals, and plane waves that fade out around 390 eV. r²SCAN's energies are single points at those structures, on a 6×6×5 mesh (interpolated from a coarser one) with that cutoff at 390 eV and a search for lower electronic and magnetic states, and are extrapolated from a smearing of 0.1 eV to none. PBEsol, RPBE and optB86b-vdW gave single points on the coarse mesh, with spin only where r²SCAN has moments and with those structures stretched to each one's own lattice, and take r²SCAN's correction for the mesh.", "search": "The potential found 26 forms and tried 110 paths between them. r²SCAN then made 18 relaxations, screened the saddles that could matter by single points, and made 9 climbing-image elastic bands, from bent starts. No saddle's vibrations were calculated. The search allows one vacancy, within 5.1 Å of the guest, and at most one host atom on a wrong site, so it leaves out clusters of vacancies. This is diffusion through the perfect lattice, while in a real film grain boundaries are often much faster.", "definitions": "The migration barrier is the highest saddle of the lowest path found on which the guest can travel without end, over the defect's lowest form. The pair has to travel as a whole, so the vacancy must also get round the guest, or leave it and come back. A binding energy is positive where the two attract. The activation energies are the highest saddle over the lone guest on its site, with and without the cost of making the vacancy, and hold at low temperature while few guests are paired. But where a vacancy costs less than the binding energy, most guests on these sites are paired in equilibrium, so the one with equilibrium vacancies counts from the pair, and equals the migration barrier. Clusters aren't allowed for. A guest that prefers another sort of site has to pay that difference too. A removed host atom goes to a reservoir at either of two limits. Each is where the host meets that pure element (face-centred cubic Pd; diamond-cubic Si) or, if that comes first, where the other element's vacancies cost nothing. Each method has its own limits, which are named as in r²SCAN. These are outer bounds, which ignore antisites, the host's other compounds and any that the guest would form. A relaxation volume is by how much the defect would swell the crystal at a fixed shape (which the bulk modulus also assumes), and directions are on the conventional cell's three axes.", "known_errors": "Against measurements, the main method's activation energies with equilibrium vacancies, taken at a pure element's chemical potential or midway between the two and not at these records' narrower limits, were 51% off on average (2.25 eV, and at worst 101% too high, for Mo in MoSi₂) for 10 cases in TiC, ZrC, NbC, NiAl, MoSi₂, TiSi₂, CoSi₂ and TiN, and 9 were too high. That misses our mark for the values. The other functionals erred alike. The cell's size and the search's limits explain a part. The rest, which wasn't tested, is probably that real samples are off stoichiometry, and diffuse by clusters of defects or along boundaries. So diffusion in a real film may be many decades faster. The barrier wasn't checked apart from the other terms. In tests, a final mesh 1.6 times as dense moved 9 barriers by 0.01 eV on average (0.4% of their size, and 0.03 eV at most), and 21 vacancies' formation energies by 0.03 eV on average (1.4% of their size, and 0.13 eV at most). Cells of twice the size moved 14 barriers by 0.09 eV on average (3.0% of their size, and 0.39 eV at most), and 12 vacancies' formation energies by 0.07 eV on average (2.3% of their size, and 0.29 eV at most). VASP in our DFT code's place moved 7 barriers by 0.01 eV on average (0.3% of their size, and 0.02 eV at most), and 4 vacancies' formation energies by 0.01 eV on average (0.3% of their size, and 0.02 eV at most). The search can miss a lower path or form. Of 53 routes that a test searched again, twice as hard and with other potentials, 4 ended with a saddle or a resting form over 0.1 eV lower, and 2 with one that much higher, by up to 23% of the barrier. Binding energies are less sure in proportion. The denser mesh moved 7 of them by 0.03 eV on average (9% of their size, and 0.06 eV at most), and the larger cells moved 10 by 0.04 eV (10%, and 0.14 eV at most).", "doubts": ["Some of these results are doubtful; see the notes after them."], "host": {"name": "Pd₂Si", "structure": "Fe₂P type", "space_group": "P-62m (189)", "r²SCAN lattice constants, Å": [6.468, 6.468, 3.505], "r²SCAN bulk modulus, GPa": 194, "supercell": "108 sites, at least 11.2 Å from their images", "formation energy, eV per atom": {"r²SCAN": -0.69, "PBEsol": -0.76, "RPBE": -0.66, "optB86b-vdW": -0.67}, "r²SCAN mean Bader charges, e": {"Pd": -0.39, "Si": 0.78}, "r²SCAN chemical potentials, in eV from the pure elements'": {"Pd-rich": {"Pd": 0.0, "Si": -2.08}, "Si-rich": {"Pd": -1.04, "Si": 0.0}}}, "values": {"migration barrier, eV": {"r²SCAN": 0.91, "PBEsol": 1.01, "RPBE": 0.79, "optB86b-vdW": 0.95}, "vacancy's formation energy, eV": {"against pure Pd": {"r²SCAN": 1.58, "PBEsol": 1.71, "RPBE": 1.44, "optB86b-vdW": 1.64}, "Pd-rich": {"r²SCAN": 1.58, "PBEsol": 1.71, "RPBE": 1.44, "optB86b-vdW": 1.64}, "Si-rich": {"r²SCAN": 0.54, "PBEsol": 0.57, "RPBE": 0.45}}, "activation energy with equilibrium vacancies, eV": {"Pd-rich": {"r²SCAN": 2.44, "PBEsol": 2.64, "RPBE": 2.21, "optB86b-vdW": 2.45}, "Si-rich": {"r²SCAN": 1.41, "PBEsol": 1.49, "RPBE": 1.21, "optB86b-vdW": 1.44}}, "binding energy of the lowest pair, eV": {"r²SCAN": 0.04, "PBEsol": 0.09, "RPBE": 0.03, "optB86b-vdW": 0.13}, "activation energy at a fixed concentration of vacancies, eV": {"r²SCAN": 0.87, "PBEsol": 0.92, "RPBE": 0.76, "optB86b-vdW": 0.82}, "the path's highest hop that moves the guest": {"in which": "the guest moves 3.27 Å", "its top over the lowest pair, eV": {"r²SCAN": 0.4, "PBEsol": 0.54, "RPBE": 0.41, "optB86b-vdW": 0.52}}, "directions": "That barrier is for travel within the (0 0 1) plane or any equivalent. A vacancy that goes further than 5.1 Å from the guest wasn't tried, and might open more directions at that barrier.", "migration barrier in all three dimensions (an upper bound), eV": {"r²SCAN": 1.03, "PBEsol": 1.16, "RPBE": 0.93, "optB86b-vdW": 1.08}}, "rates": {"about": "Each is log₁₀ of a rate in s⁻¹, as ν exp(−E/kT) with that functional's energy. ν is 2.4 THz, the frequency in a sine-shaped well of the limiting hop's r²SCAN height, length and mass. That leaves out the entropy and the number of equivalent hops, which can add two or more decades, and an error of 0.1 eV is 0.75 decades at 400 °C.", "one pair's passages over the highest saddle": {"100 °C": {"r²SCAN": 0.1, "PBEsol": -1.3, "RPBE": 1.7, "optB86b-vdW": -0.4}, "400 °C": {"r²SCAN": 5.6, "PBEsol": 4.8, "RPBE": 6.5, "optB86b-vdW": 5.3}, "800 °C": {"r²SCAN": 8.1, "PBEsol": 7.6, "RPBE": 8.7, "optB86b-vdW": 7.9}}}, "the lowest form, in r²SCAN": {"form": "The guest is on a site of Pd, 0.06 Å from its centre. Empty site: Pd (3.5 Å from the guest).", "guest's nearest atoms' distances, Å": {"Si": [2.46, 2.46, 2.47, 2.49], "Pd": [2.54, 2.54, 2.61, 2.61, 2.62, 2.62, 2.92, 2.92]}, "guest's Bader charge, e": 1.53, "guest's Bader volume, Å³": 2.6, "guest's moment, μB": 0.0, "relaxation volume, Å³": -9.2, "atoms around the guest (x y z from it, Å)": "Si -1.56 -1.91 0.03; Si -1.56 1.91 0.04; Si 1.71 0.00 -1.78; Si 1.74 0.00 1.79; Pd 0.22 -1.89 -1.68; Pd 0.22 1.89 -1.68; Pd 0.28 1.99 1.66; Pd 0.28 -1.99 1.66; Pd -2.01 0.00 -1.68; Pd -2.05 0.01 1.63; Pd 2.51 1.48 0.00; Pd 2.51 -1.48 0.00"}, "the highest saddle, in r²SCAN": {"on a hop in which": "an atom of Pd moves 2.48 Å", "guest's nearest atoms' distances, Å": {"Pd": [2.29, 2.45, 2.54, 2.62, 2.66, 2.86], "Si": [2.44, 2.61, 2.68, 2.85]}, "guest's Bader charge, e": 1.53, "guest's Bader volume, Å³": 2.8, "guest's moment, μB": 0.0, "relaxation volume, Å³": -2.6, "atoms around the guest (x y z from it, Å)": "Pd 1.75 1.18 0.91; Si -2.43 0.11 0.17; Pd -1.39 -1.37 -1.48; Pd -1.38 1.50 -1.52; Si 0.97 1.95 -1.43; Pd -1.40 -1.37 1.75; Pd -1.20 1.49 1.84; Si 0.98 -1.86 -1.66; Si 0.98 -1.85 1.93; Pd 2.41 0.07 -1.54; Pd -0.14 -3.26 0.15; Pd 0.26 0.08 -3.33; Pd 2.76 -1.99 0.31"}, "path": {"about": "Energies here are r²SCAN's with the quicker settings, over form A, which is the lowest with the final ones. These hops can be repeated without end, and each round advances the guest by 3.23 Å along [1 1 0] on average.", "forms": {"A": {"energy, eV": 0.0, "form": "The guest is on a site of Pd, 0.06 Å from its centre. Empty site: Pd (3.5 Å from the guest)."}, "B": {"energy, eV": 0.12, "form": "The guest is on a site of Pd, 0.31 Å from its centre. Empty site: Pd (3.4 Å from the guest)."}, "C": {"energy, eV": 0.51, "form": "The guest is on a site of Pd, 0.3 Å from its centre. Empty site: Pd (3.1 Å from the guest)."}, "D": {"energy, eV": 0.26, "form": "The guest is on a site of Pd, 0.14 Å from its centre. Empty site: Pd (3.4 Å from the guest)."}}, "hops": [{"from": "B", "to": "C", "in which": "an atom of Pd moves 2.48 Å", "top, eV": 0.93}, {"from": "C", "to": "B", "in which": "an atom of Pd moves 2.48 Å", "top, eV": 0.93}, {"from": "B", "to": "D", "in which": "an atom of Pd moves 3.26 Å", "top, eV": 0.69}, {"from": "D", "to": "B", "in which": "the guest moves 3.27 Å", "top, eV": 0.36}]}, "notes_on_the_results": {"doubts": ["With the highest saddle the whole cell distorts (its far half by 0.10 Å), so that energy may depend much on the cell's size."]}, "run_times": ["r²SCAN relaxation of the perfect supercell, in our DFT code (108 atoms): 83 s on 16 vCPUs (AMD EPYC).", "r²SCAN single points at the full cutoff, on the fine mesh with a search for lower electronic states, and on the coarse mesh, in our DFT code, 11 runs (107 to 108 atoms): 27 to 39 s each on one H100.", "single points in PBEsol, RPBE, optB86b-vdW, in our DFT code, 4 runs (107 to 108 atoms): 11 to 45 s each on one H100.", "relaxations of a reference crystal or molecule in each functional, in our DFT code, 8 runs (1 to 9 atoms): 5 to 43 s each on 8 vCPUs (AMD EPYC, Intel Xeon).", "a search for forms and paths with the learned potential PET-OMat-S 1.0, which only proposes structures (107 atoms): 723 s on 8 vCPUs (Intel Xeon).", "a stretch of the search for the lowest path, which is many r²SCAN relaxations and elastic bands, in our DFT code (107 atoms): 310 s on one H100.", "a search for single sites' forms with the learned potential PET-OMat-S 1.0, which only proposes structures, 2 runs (107 to 108 atoms): 146 to 696 s each on 4 vCPUs (AMD EPYC, Intel Xeon).", "r²SCAN relaxations of one site, in our DFT code, 2 runs (107 to 108 atoms): 176 to 579 s each on 8 vCPUs (AMD EPYC 9755, Intel Xeon)."]}